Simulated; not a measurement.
{"fragment": "I", "formula": "I", "face": "C54-TiSi₂(111)", "about": "Part of a network of reactions for the thermal atomic layer deposition of TiSi2 on itself. The slab was cut from the crystal at rev-vdW-DF2's lattice (a = 4.805, b = 8.267, c = 8.541 Å), and is 6.9 Å thick, with its lowest 42% of atoms held and Si outermost. In rev-vdW-DF2 it had the lowest surface energy of 26 endings of 9 low-index faces that aren't polar, each in its smallest cell, at chemical potentials midway between those of the film's equilibria with its two neighbouring solids. In rev-vdW-DF2's tests of this slab with Cl, CO and an adatom, a finer k-mesh than the energies' moved an energy of adsorption by up to 0.01 eV (1.1%), a wider cell (where the site was the same) by 0.006 eV (0.5%), and more held layers by 0.04 eV (3.5%), where the percentages are of those energies' mean size. The film is taken to be this form of the crystal, though it may grow in another, or be amorphous.", "method": "Plane-wave PAW DFT. rev-vdW-DF2 made the structures and vibrations, from starts that learned potentials proposed, and r²SCAN+rVV10, optB88-vdW and RPBE are single points on those structures. optB88-vdW is close kin to rev-vdW-DF2, so their agreement shows little, and RPBE has no dispersion, so it binds large fragments too weakly. A star marks what is adsorbed. Each fragment is alone in its cell on a clean face, where a film that grows is crowded and rough. Energies are electronic, with no zero-point energy unless they say so. The slab is Ti24Si48, with its lowest 30 atoms held, in a cell of 1.36 nm² by 22.5 Å, with a dipole correction. Its k-mesh is 2×2 shifted for structures and 3×3 for energies, which are extrapolated from a Gaussian smearing of 0.2 eV. Each energy had a search for lower electronic states. rev-vdW-DF2's also tested for a magnet, and the other methods have spin only where it found one. Free molecules and solids were relaxed in rev-vdW-DF2 too, in cells and meshes of their own, and each method has one cutoff for them and the slab. Atoms count as bonded within 1.22 times the sum of their covalent radii plus 0.1 Å, and hollows of different stacking aren't told apart. Wavenumbers are with the slab held still, so by the reduced mass the stretch of a bond to one of its atoms is too low, by up to about half where that atom is much the lighter.", "search": "The learned potential PET-MAD relaxed 32 starts, which were made by docking it at random sites. Another learned potential relaxed 48 more starts. DFT relaxed 3 of the proposed structures.", "known_errors": ["Against 9 binding energies of H, O and small molecules on Ru, Rh and Ir, derived from measurements, the mean absolute error was 0.33 eV (29% of the mean size) in rev-vdW-DF2, 0.49 (43%) in r²SCAN+rVV10, 0.33 (29%) in optB88-vdW and 0.29 (25%) in RPBE. In rev-vdW-DF2, all of them were too strong. RPBE's error is mostly that of NH₃ and two alkanes, which it binds too weakly or not at all. In rev-vdW-DF2, 7 differences between them of over 0.2 eV (0.61 on average) were 25% off, and 100% had the right sign. So rev-vdW-DF2 missed our pass mark (0.2 eV and 25%, with differences under 50% off and 85% right in sign). Trends between faces are barely tested. No measured case had a halogen, a precursor or a large ligand, or was on Mo or a compound.", "A random 75 early fragments were searched again, about three times as hard and from another seed. In rev-vdW-DF2 that found a state over 0.1 eV lower (3% of a mean formation energy) in 6 of them, by at most 0.8 eV. The larger ones among them had had about 50 to 65 starts on PET-MAD, where later ones have 112."], "adsorption_energy_eV": {"reaction": "I(g) → I*", "unpaired_electrons_in_the_gas": 1, "rev-vdW-DF2": -2.46, "r²SCAN+rVV10": -2.45, "optB88-vdW": -2.44, "RPBE": -1.97, "range": "0.49 eV, 21% of their mean size (0.02 eV without RPBE)", "signs": "agree"}, "formation_energy_eV": {"reaction": "HI(g) → I* + 0.5 H2(g)", "rev-vdW-DF2": -1.33, "r²SCAN+rVV10": -1.36, "optB88-vdW": -1.36, "RPBE": -0.93, "range": "0.43 eV, 35% of their mean size (0.03 eV without RPBE)", "signs": "agree"}, "desorption": {"about": "Whole, by detailed balance with an ideal gas, assuming that every collision sticks with no barrier, on 15 sites a nm². It may react sooner. The adsorbate's atoms vibrate harmonically on a rigid slab, with imaginary modes and those under 50 cm⁻¹ raised to that, which understates the entropy of what is loosely bound.", "°C": [200, 300, 400], "rev-vdW-DF2_zero_point_change_on_adsorbing_eV": 0.01, "free_energy_of_adsorption_at_10_Pa_eV": {"rev-vdW-DF2": [-1.48, -1.28, -1.08], "r²SCAN+rVV10": [-1.48, -1.27, -1.07], "optB88-vdW": [-1.46, -1.26, -1.06], "RPBE": [-0.99, -0.79, -0.59]}, "log10_rate_constant_per_s": {"rev-vdW-DF2": [-11.9, -7.5, -4.3], "r²SCAN+rVV10": [-11.9, -7.4, -4.3], "optB88-vdW": [-11.7, -7.3, -4.2], "RPBE": [-6.7, -3.1, -0.6], "range": [5.2, 4.4, 3.7], "range_without_RPBE": [0.2, 0.2, 0.1]}}, "in_rev-vdW-DF2": {"bonded": "I to 1 Si and 1 Ti", "bonds_to_the_slab_Å": {"I1–Si(s)": [2.68], "I1–Ti(s)": [3.03]}, "bader_charge_e": -0.4, "work_function_eV": {"clean": 4.68, "with_it": 4.79}, "d_band_centre_of_the_bonded_atoms_when_clean_eV": 1.13, "largest_move_of_a_slab_atom_Å": 0.14, "wavenumbers_cm-1": "29 45 101", "structure_Å": "I1 0.00 0.00 2.03; Ti(s) 0.33 0.60 -0.92; Si(s) -1.29 -1.18 0.00"}, "run_times": ["a search for a fragment's poses with the learned potential PET-MAD (73 atoms): 82 s on 16 vCPUs (AMD EPYC).", "relaxations with a learned potential, and not DFT (73 atoms): 3 s on one shared H100.", "rev-vdW-DF2 relaxation of a slab, 4 runs (72 to 73 atoms): 25 to 111 s each on 16 vCPUs (AMD EPYC).", "rev-vdW-DF2 single point on a slab, with a search for lower electronic states, 3 runs (72 to 73 atoms): 15 to 242 s each on 16 vCPUs (AMD EPYC).", "r²SCAN+rVV10 single point on a slab, with a search for lower electronic states, 2 runs (72 to 73 atoms): 68 to 116 s each on 16 vCPUs (AMD EPYC).", "optB88-vdW single point on a slab, with a search for lower electronic states, 2 runs (72 to 73 atoms): 23 to 51 s each on 16 vCPUs (AMD EPYC).", "RPBE single point on a slab, with a search for lower electronic states, 2 runs (72 to 73 atoms): 31 s each on 16 vCPUs (AMD EPYC).", "rev-vdW-DF2 force constants of an adsorbate by finite differences in the DFT code (73 atoms): 86 s on 16 vCPUs (AMD EPYC)."]}